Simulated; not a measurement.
{"material": "amorphous Sn₃₄In₃₁Zn₃₀Hf₅ oxide", "family": "amorphous oxide semiconductors", "design": {"base": "Sn", "second": "Zn", "second_percent": 30, "third": "Hf", "third_percent": 5, "fourth": "In", "fourth_percent": 31}, "nominal_atomic_percent": {"Hf": 1.96, "In": 12.18, "O": 60.71, "Sn": 13.36, "Zn": 11.79}, "method": "The learned potential PET-MAD-S 1.6 cooled 6 melts of about 99 atoms (starting temperature 3500 to 4000 K) at 77 to 88 K/ps, with its pressure corrected to DFT's, to 45% of their starting temperature, and then to 300 K in a few ps. r²SCAN+rVV10 then relaxed each glass's atoms and volume at 0 K. Springs kept the hot anions from pairing. So fast a quench leaves more disorder than a real glass has, and the composition may really crystallise or unmix. VASP then calculated the cells in r²SCAN+rVV10 at one k-point, without spin. A cell counts as relaxed if no force is over 0.15 eV/Å. A learned potential proposes how the ions follow a strain or a field, and directions in which it slides are pinned. That can leave one cell's modulus a fifth too high. The moduli are Voigt's averages, an upper bound. Neighbours are counted within 1.32 times the cation's usual distance to its three nearest anions, and their means are over the cations. The mean bond length averages each kind of bond's median. The formation energy is from the elements' crystals and molecules, whose runs had their own cutoff and k-meshes, with no correction. The electrons' responses are plain r²SCAN's. ε∞ is from our DFT code, by perturbation theory on a 3×3×3 mesh, with the cells as VASP had relaxed them. The ions' part of κ is VASP's, with Born charges from a finite field at one k-point. The spectrum is VASP's, of independent electrons on a 3×3×3 mesh, with the empty bands raised by HSE06's shift. Tauc's line is fitted where α is 30,000 to 200,000 per cm, and no gap is given where it ends well below the cells' lowest transitions. The index is at 633 nm, from our DFT code's ε∞, with that spectrum's dispersion.", "check_against_measurements": {"summary": "Against measurements on dense films and bulk glasses of oxides and oxynitrides, this method's mean error, and its root-mean-square error in a change, were: density 1% low and 5% (45 cases); Young's modulus 18% low and 21% (29 cases); index 1% high and 3% (34 cases); dielectric constant κ 3% low and 37% (76 cases); Tauc gap 13% low and 23% (31 cases, and 1 with no value). Over amorphous materials of all sorts, they were 1% high and 2% for 50 bond lengths, and 1% high and 13% for 53 coordination numbers. No formation energy or thermal conductivity was compared. Those cases had ε∞ from VASP's finite field at one k-point, so the index and κ with our DFT code's ε∞ haven't been compared with measurements.", "properties": {"density": {"bar": "met", "least_change_taken_as_resolved": "12%"}, "Young's modulus": {"bar": "missed, with an error in a change of 21% (23% among films), against a bar of 11% and 64% for predicting no change", "least_change_taken_as_resolved": "26%"}, "refractive index": {"bar": "missed, with an error in a change of 4.1% among films, against a bar of 3.5% and 19% for predicting no change", "least_change_taken_as_resolved": "7%"}, "dielectric constant κ": {"bar": "missed, with an error in a change of 37% (45% among films), against a bar of 15% and 90% for predicting no change", "least_change_taken_as_resolved": "57%"}, "mean bond length": {"bar": "missed, with an error in a change of 2.7% among films, against a bar of 2% and 22% for predicting no change", "least_change_taken_as_resolved": "4%"}, "mean coordination number": {"bar": "missed, with an error in a change of 13% (15% among films), against a bar of 10% and 69% for predicting no change", "least_change_taken_as_resolved": "17%"}}}, "density_g_per_cm3": {"mean": 6.683, "standard_error": 0.064, "cells": 6}, "youngs_modulus_gpa": {"mean": 118.159, "standard_error": 3.429, "cells": 6}, "refractive_index": {"mean": 2.146, "standard_error": 0.015, "cells": 4}, "static_dielectric_constant": {"mean": 16.026, "standard_error": 0.836, "cells": 4}, "mean_coordination": {"mean": 5.416, "standard_error": 0.04, "cells": 6}, "mean_bond_length_angstrom": {"mean": 2.086, "standard_error": 0.004, "cells": 6}, "formation_energy_ev_per_atom": {"mean": -1.844, "standard_error": 0.006, "cells": 6}, "reuss_lower_bound_on_youngs_modulus_gpa": 110.339, "neighbours": {"Hf": {"O": {"number": 6.25, "median_distance_angstrom": 2.104}}, "In": {"O": {"number": 5.764, "median_distance_angstrom": 2.169}}, "O": {"Hf": {"number": 0.208, "median_distance_angstrom": 2.104}, "In": {"number": 1.153, "median_distance_angstrom": 2.169}, "Sn": {"number": 1.256, "median_distance_angstrom": 2.061}, "Zn": {"number": 0.889, "median_distance_angstrom": 2.008}}, "Sn": {"O": {"number": 5.722, "median_distance_angstrom": 2.061}}, "Zn": {"O": {"number": 4.571, "median_distance_angstrom": 2.008}}}, "notes_on_the_results": {"remarks": ["HSE06's highest filled and lowest empty levels at Γ, which may be a defect's, lie 2.43, 2.46, 2.18, 2.18 eV apart in the cells. It puts the six levels on each side of the gap 1.16 eV further apart, on average, than r²SCAN does.", "No Tauc gap is given, since the fitted line ends below the cells' lowest transitions.", "The cells' own indices are 2.139, 2.117, 2.187, 2.142, and those cells' mean density is 6.705 g/cm³."]}, "run_times": ["r²SCAN response to a field in our DFT code, 4 runs (97 to 102 atoms): 29 to 34 s each on one H100."]}